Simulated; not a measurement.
{"formula": "Li2WO3(TeO3)", "space_group": "P2_1/c", "property": "the gap and the moments in a hybrid functional", "method": {"name": "a hybrid functional, starting from the crystal as relaxed in r²SCAN", "program": "dft", "settings": {"hybrid": "r2SCANh"}, "run_in": "r²SCANh", "as_run": ["The DFT code calculated the crystal as relaxed in r²SCAN, with no atom moved, in r²SCANh, which has 10% exact exchange at every range, with the rest of exchange and correlation from r²SCAN."], "in_general": "Bands and any moments are made self-consistent in the hybrid from the ground state's magnetic order, with atoms held and without spin–orbit coupling. The less a crystal screens, the more exact exchange it needs. In our tests against 125 nonmagnetic solids' measured gaps, HSE06 was mostly nearer where PBE0 gave under 5 eV, which averaged 0.5 too wide. PBE0 was nearer above. Beyond 6.5 eV both fell short. The DFT code gives the levels and the moments, and our own scripts find the band edges among them."}, "notes": ["The DFT code calculated the crystal as relaxed in r²SCAN, with no atom moved, in r²SCANh, which has 10% exact exchange at every range, with the rest of exchange and correlation from r²SCAN."], "structure": {"cell": {"a": 5.39, "b": 12.977, "c": 8.507, "beta": 124.83}, "sites": [["Li", "4e", 0.0423, 0.0674, 0.2391], ["Li", "4e", 0.262, 0.1449, 0.0192], ["W", "4e", 0.4756, 0.0926, 0.7567], ["Te", "4e", 0.1805, 0.7041, 0.932], ["O", "4e", 0.1582, 0.0564, 0.7629], ["O", "4e", 0.1928, 0.6924, 0.7092], ["O", "4e", 0.2214, 0.2486, 0.6917], ["O", "4e", 0.3058, 0.0211, 0.1622], ["O", "4e", 0.314, 0.0928, 0.5087], ["O", "4e", 0.3299, 0.6569, 0.4678]], "relaxed_in": "r²SCAN", "starting_structure": "a measured one from the Crystallography Open Database"}, "values": {"band_gap_by_r²SCANh_in_eV": 4.77}, "notes_on_the_results": {"notes": ["Band gap (r²SCANh): 4.77 eV, indirect, from Γ to a point near k = (0.02, 0.06, −0.41). The least direct gap is 4.79 eV, at Γ. r²SCAN's own gap is 4.02 eV, and its least direct gap is 4.04 eV. Here k is in the reciprocal axes of the conventional cell."]}, "run_times": {"this_calculation": ["r²SCANh single point with band energies (40 atoms, 12 k-points, bands at 7 k-points): 1.8 min on 16 vCPUs (Intel Xeon)."]}}